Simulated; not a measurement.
{"formula": "Ba2SrPt", "space_group": "Pnna", "property": "surface energy and work function", "of": {"face": "(0 0 1)", "termination": "half a plane of Sr, with Pt at 2.12 Å beneath it as cut"}, "method": {"name": "r²SCAN on a slab", "program": "dft", "known_error": "In our r²SCAN tests, work functions were 0.2 eV too low on average and up to 0.7 (37 faces of 16 crystals), and five elements' mean surface energies within 21% of measurement; compounds' are untested."}, "notes": ["The surface stress is rough: in our test on one face of a metal, it went from 0.8 to 1.9 N/m with the mesh and the thickness.", "The cut leaves half of one plane on each side, and a face that ends in a whole plane can have very different values.", "The cut breaks 3.4 Sr–Pt (3.04 Å) bonds per nm², for the two new faces together.", "The slab is bare and stoichiometric. A learned potential (PET-OMat) chose its cut and starting positions, from which r²SCAN relaxed it. A reconstruction may have been missed, and no other thickness was tried.", "The values leave out spin–orbit coupling."], "values": {"surface_energy_J_per_m2": 0.45, "work_function_eV": 2.46, "tensile_surface_stress_averaged_over_directions_N_per_m": 0.0, "outer_atoms_move_out_from_slab_middle_A": {"Sr": -0.09}}, "structure": {"cell": {"a": 7.919, "b": 7.402, "c": 13.252}, "sites": [["Ba", "8e", 0.0765, 0.229, 0.0789], ["Sr", "4d", 0.6053, 0.25, 0.25], ["Pt", "4c", 0.25, 0, 0.9096]], "relaxed_in": "r²SCAN", "starting_structure": "a calculated one from the Alexandria database", "slab": {"atoms": 32, "thickness_A": 13.3, "surface_cell": {"a": 7.4, "b": 15.84, "gamma": 90.0}}}, "ground_state": {"method": "r²SCAN", "program": "dft", "energy_above_hull_meV_per_atom": 0, "magnetic_order": "none"}, "notes_on_the_results": {"notes": ["Another cut of this face gives 0.45 J/m², as the mean of its two sides."]}, "run_times": {"this_property": ["The learned potential PET-OMat, first guess at the structure, which DFT may not use (16 atoms): 13 s on 4 vCPUs (AMD EPYC).", "The learned potential PET-OMat, screening and relaxations of candidate slabs, 3 runs (at most 112 atoms): from 35 s (1 face) to 4.8 min (14 faces) on 16 vCPUs, summing to 6.1 min.", "r²SCAN relaxation in a fixed cell, 6 runs (cell with vacuum): from 64 s (16 atoms, 25 k-points, 5 steps) to 3.0 min (32 atoms, 15 k-points, 5 steps) on 16 vCPUs (Intel Xeon), summing to 14 min.", "r²SCAN single point, 10 runs: from 41 s (16 atoms, 56 k-points, cell with vacuum) to 3.2 min (32 atoms, 35 k-points, cell with vacuum) on 16 vCPUs (Intel Xeon), summing to 19 min.", "Together these used 11 vCPU-hours.", "These runs were for 6 cuts of its faces together."]}}